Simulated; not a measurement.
{"formula": "Zr3NbSn2C2", "space_group": "P3m1", "property": "Mössbauer parameters", "of": {"nucleus": "119Sn"}, "method": {"name": "r²SCAN", "program": "dft", "known_error": "In our tests its isomer shifts missed 27 measured ones by 0.12 mm/s on average, and its splittings were typically a quarter off, and too large for tin(II)."}, "notes": ["The parameters are for atoms at rest. The splitting has the sign of eQVzz, for the excited nucleus's tabulated quadrupole moment Q of −132 mb (Stone, IAEA, INDC(NDS)-0833, 2021). A site's number counts its element's sites in the structure's order.", "The isomer shift is against CaSnO₃ or SnO₂, from the density at the nucleus by a straight line that is fitted to measured shifts. How well it ranks similar crystals hasn't been tested.", "Spin–orbit coupling is left out, which can move the gradients at and beside Sn. In our tests it moved some heavy elements' by next to nothing, and Bi's in Bi₂Se₃ by over half."], "values": {"sites": {"Sn1": {"isomer_shift_mm_per_s": 2.01, "quadrupole_splitting_mm_per_s": 2.39, "Vzz_1e21_V_per_m2": -28.9, "asymmetry": 0, "Vzz_axis": "along c"}, "Sn2": {"isomer_shift_mm_per_s": 2.06, "quadrupole_splitting_mm_per_s": 2.5, "Vzz_1e21_V_per_m2": -30.2, "asymmetry": 0, "Vzz_axis": "along c"}}, "mean_isomer_shift_mm_per_s": 2.03}, "structure": {"cell": {"a": 3.333, "c": 14.502}, "sites": [["Zr", "1a", 0, 0, 0], ["Zr", "1a", 0, 0, 0.3349], ["Zr", "1b", "1/3", "2/3", 0.5089], ["Nb", "1b", "1/3", "2/3", 0.8333], ["Sn", "1a", 0, 0, 0.676], ["Sn", "1b", "1/3", "2/3", 0.1677], ["C", "1c", "2/3", "1/3", 0.4218], ["C", "1c", "2/3", "1/3", 0.9127]], "relaxed_in": "r²SCAN", "starting_structure": "a calculated one from the Open Quantum Materials Database"}, "ground_state": {"method": "r²SCAN", "program": "dft", "energy_above_hull_meV_per_atom": 12, "magnetic_order": "none"}, "notes_on_the_results": {"notes": ["By Löwdin's projections, Sn1's valence shell holds 1.41 s and 2.82 p electrons, of which the p orbital along the axis of Vzz holds 1.18 electrons, and the two across it 0.82 each on average; Sn2's valence shell holds 1.44 s and 2.86 p electrons, of which the p orbital along the axis of Vzz holds 1.21 electrons, and the two across it 0.82 each on average. These counts move charge from anions to cations, so they compare only between sites with like neighbours, and to about 0.03 electron. They can explain a change of tens of percent in a gradient, but no smaller one. In a few test crystals an s electron was worth about +3.6 mm/s of shift, and a p electron −0.4."]}, "run_times": {"this_property": ["r²SCAN single point with electric field gradients, 2 runs (8 atoms): 17 s (1,805 k-points) and 27 s (3,042 k-points) on 16 vCPUs (AMD EPYC).", "r²SCAN single point (8 atoms, 900 k-points): 44 s on 4 vCPUs (Intel Xeon).", "Together these used 15 vCPU-minutes."]}}